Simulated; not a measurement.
{"formula": "NaSnSbBr6", "space_group": "P4_2nm", "property": "Bader charges", "method": {"name": "r²SCAN+rVV10, with Bader's analysis of the density", "program": "our DFT code", "known_error": "In our tests on over 100 crystals, our DFT code's and VASP's mean charges of an element differed by 0.01 e in the median, and by about 0.3 e at most, in perchlorates, where our DFT code's match a calculation with all the electrons."}, "notes": ["A Bader charge is not an oxidation state: in a salt it's usually smaller, and in an alloy it also counts how the atoms share the space.", "Our own script averages the atoms' charges, and gives any maximum of the density on a bond between two like atoms of a non-metal or metalloid to those atoms.", "The values leave out spin–orbit coupling.", "The remaining notes are on the crystal's structure and ground state.", "The gap of a halide in r²SCAN+rVV10 is typically 25 to 35% too narrow, by our tests.", "With spin–orbit coupling a gap in r²SCAN+rVV10 is usually too narrow, so it needn't be nearer the real one than the gap without."], "structure": {"cell": {"a": 6.849, "c": 12.848}, "sites": [["Na", "2a", 0, 0, 0], ["Sn", "2a", 0, 0, 0.3318], ["Sb", "2a", 0, 0, 0.6661], ["Br", "4c", 0.1986, 0.1986, 0.5052], ["Br", "4c", 0.1952, 0.1952, 0.827], ["Br", "4c", 0.2101, 0.2101, 0.1646]], "relaxed_in": "r²SCAN+rVV10", "starting_structure": "a calculated one from the Alexandria database"}, "values": {"mean_charges_e": {"Na": 0.88, "Sn": 1.23, "Sb": 1.45, "Br": -0.59}, "mean_basin_volumes_Å3": {"Na": 9.6, "Sn": 23.3, "Sb": 20.6, "Br": 41.1}}, "ground_state": {"method": "r²SCAN+rVV10", "program": "our DFT code", "energy_above_hull_meV_per_atom": 48, "magnetic_order": "none"}, "run_times": {"this_property": ["Our DFT code, r²SCAN+rVV10 single point with Bader charges (18 atoms, 64 k-points): 55 s on 4 vCPUs (Intel Xeon)."]}}